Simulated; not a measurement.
{"formula": "RhSe2", "space_group": "Pnnm", "property": "plasma frequency and Fermi velocity", "method": {"name": "r²SCAN", "program": "The DFT code and BoltzTraP2 26.3.1", "known_error": "In our tests on 28 metals, its plasma frequencies missed the measured ones by 13% in the median and were mostly too high, most of all in the magnets Fe and FeSn, at 1.7 and 2.6 times the measured."}, "notes": ["BoltzTraP2 interpolated the bands from 295 irreducible k-points. The sums over the Fermi surface are at 300 K, without spin–orbit coupling. The plasma frequency is Drude's, unscreened. All electrons are taken to have one mean free path λ, which isn't calculated. Correlations that make electrons heavier are left out."], "caution": "The crystal's structure or ground state is in some doubt; see the notes after the results.", "structure": {"cell": {"a": 5.047, "b": 6.004, "c": 3.818}, "sites": [["Rh", "2a", 0, 0, 0], ["Se", "4g", 0.2131, 0.3746, 0]], "relaxed_in": "r²SCAN", "starting_structure": "a guess, made by putting other elements into another crystal's structure, and relaxing or resizing it with learned potentials"}, "values": {"plasma_frequency_eV": 4.16, "rms_fermi_velocity_1e5_m_per_s": 4.0, "resistivity_times_mean_free_path_1e-16_ohm_m2": 12.2, "lowest_plasma_frequency_eV": 3.85, "highest_plasma_frequency_eV": 4.35, "resistivity_times_mean_free_path_along_best_axis_1e-16_ohm_m2": 11.5, "resistivity_times_mean_free_path_along_worst_axis_1e-16_ohm_m2": 13.4}, "ground_state": {"method": "r²SCAN", "program": "dft", "energy_above_hull_meV_per_atom": 66, "magnetic_order": "none"}, "notes_on_the_results": {"notes": ["The plasma frequency is 4.35 eV along a, 4.26 along b and 3.85 along c, with a root mean square of 4.16. On their own k-mesh, these sums have 0.80 states per eV and atom at the Fermi level.", "The resistivity times λ is 11.5 × 10⁻¹⁶ Ω m² along b, 11.9 along a and 13.4 along c, with a harmonic mean of 12.2.", "The remaining notes are on the crystal's structure and ground state.", "The crystal lies 66 meV per atom above another structure of this formula, one from the Materials Project in space group Pnma."]}, "run_times": {"this_property": ["r²SCAN single point with band energies (6 atoms, 400 k-points, bands at 120 k-points): 22 s on 4 vCPUs (Intel Xeon).", "r²SCAN single point with band energies, 2 runs (6 atoms, 400 k-points): 10 s (bands at 295 k-points) and 16 s (bands at 320 k-points) on 16 vCPUs (Intel Xeon).", "BoltzTraP2, band interpolation and Boltzmann transport, 2 runs (6 atoms, 4 bands): 2 s (120 irreducible k-points) and 3 s (295 irreducible k-points) on 4 vCPUs (AMD EPYC).", "Together these used 8.7 vCPU-minutes."]}}